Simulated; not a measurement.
{"formula": "Cd2TeO5", "space_group": "C2/c", "property": "relaxed structure and formation energy", "method": {"name": "r²SCAN", "program": "our DFT code", "known_error": "On oxides and halides in our tests, it missed measured formation enthalpies by 0.07 eV per atom and volumes by 1% on average. Its competing phases and elements may have used any of our builds. Put on one zero, their energies agreed within 0.13 meV per atom in nine of ten, but about one magnetic run in fifty ended in another state."}, "notes": ["A learned potential took the relaxation's first steps, and DFT finished it. No distortion of lower symmetry was looked for, except any that an order of spins or orbitals brings, so the crystal may be unstable against one.", "The values with spin–orbit coupling rest on a further run, with no atom moved. All the others leave it out. In our tests on six compounds, our DFT code and VASP differed by 0.01 eV per atom on average in the coupling's effect on the formation energy.", "The hull is built from a list of measured and predicted phases of these elements, in the same method. Most of those were relaxed by a learned potential and then loosely by DFT, which in a few left the potential's cell as it was.", "A label such as O1 counts that element's sites, in the structure's order.", "The formation energy is relative to hcp Cd, trigonal Te and O₂ molecules.", "Our list of phases has no other structure of this formula, so none was compared.", "The gap of an oxide of Zn, Cd, In or tetravalent Sn in r²SCAN is often half the real one."], "values": {"formation_energy_eV_per_atom": -1.255, "energy_above_hull_meV_per_atom": 13, "cohesive_energy_eV_per_atom": 3.58, "band_gap_eV": 1.2, "gap_is_direct": true, "least_direct_gap_eV": 1.2, "density_g_per_cm3": 6.97, "volume_Å3_per_atom": 12.87, "magnetic_order": "none", "formation_energy_with_spin_orbit_eV_per_atom": -1.244, "band_gap_with_spin_orbit_eV": 1.21, "least_direct_gap_with_spin_orbit_eV": 1.21, "dimensions_of_bonding": 3, "is_polar": false, "nearest_neighbours_Å": {"Te–O": 1.89, "Cd–O": 2.2}, "neighbours": {"Cd": "7 O at 2.20 to 2.83 Å", "Te": "6 O (2 at 1.89, 2 at 1.92 and 2 at 1.99 Å) [TeO₆ octahedron, angles 85 to 95°]", "O1": "2 Te at 1.99 Å (139° apart) and 2 Cd at 2.50 Å", "O2": "1 Te at 1.89 Å and 3 Cd (1 at 2.20, 1 at 2.40 and 1 at 2.83 Å)", "O3": "1 Te at 1.92 Å and 3 Cd (1 at 2.20, 1 at 2.24 and 1 at 2.65 Å)"}, "shortest_distances_of_other_pairs_Å": {"Cd–Cd": 3.38}, "lowest_mixture_of_other_formulas": [{"formula": "Cd3TeO6", "space_group": "R-3", "share_of_atoms": 0.625, "formation_energy_eV_per_atom": -1.315, "structure_is_from": "OQMD"}, {"formula": "CdTeO4", "space_group": "Pbcn", "share_of_atoms": 0.375, "formation_energy_eV_per_atom": -1.19, "structure_is_by_analogy": true}], "energy_above_that_mixture_meV_per_atom": 13}, "structure": {"cell": {"a": 11.068, "b": 5.331, "c": 7.458, "beta": 110.57}, "sites": [["Cd", "8f", 0.1626, 0.4754, 0.3166], ["Te", "4a", 0, 0, 0], ["O", "4e", 0, 0.1301, 0.25], ["O", "8f", 0.113, 0.2702, 0.0128], ["O", "8f", 0.1486, 0.2108, 0.6098]], "relaxed_in": "r²SCAN", "before_relaxation": {"source": "a calculated one from the Alexandria database", "space_group": "C2/c", "cell": {"a": 11.227, "b": 5.405, "c": 7.582, "beta": 110.41}, "sites": [["Cd", "8f", 0.1628, 0.4763, 0.3165], ["Te", "4a", 0, 0, 0], ["O", "4e", 0, 0.1314, 0.25], ["O", "8f", 0.1136, 0.2698, 0.0142], ["O", "8f", 0.1487, 0.2118, 0.6086]]}}, "notes_on_the_results": {"notes": ["Through its 7 O, Cd shares edges with 6 Cd and 3 Te, and corners with 1 Cd and 2 Te. Through its 6 O, Te shares edges with 6 Cd, and corners with 4 Cd and 2 Te (Te–O–Te 139°).", "The relaxed crystal is itself among the listed phases, one from Alexandria.", "No moments survive from a start with parallel spins.", "The band gap is direct, at Γ."]}, "run_times": {"relaxation_and_ground_state": ["The learned potential PET-MAD, first guess at the structure, which DFT may not use (16 atoms): 22 s on 4 vCPUs (AMD EPYC).", "Our DFT code, r²SCAN single point, 3 runs (16 atoms): from 8 s (30 k-points) to 27 s (200 k-points) on 4 vCPUs (Intel Xeon), summing to 54 s.", "Our DFT code, r²SCAN relaxation (16 atoms, 48 k-points, 5 steps): 16 s on 4 vCPUs (Intel Xeon 6975P-C).", "Our DFT code, r²SCAN single point with band energies, 2 runs (16 atoms, 48 k-points): 12 s (bands at 5 k-points) and 14 s (bands at 88 k-points) on 4 vCPUs (AMD EPYC).", "Our DFT code, r²SCAN+SOC single point with band energies (16 atoms, 30 k-points, bands at 10 k-points): 31 s on 4 vCPUs (Intel Xeon 6975P-C).", "Together these used 9.9 vCPU-minutes."]}}